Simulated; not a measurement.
{"formula": "AgAu7", "space_group": "Fm-3m", "property": "Bader charges", "method": {"name": "r²SCAN, with Bader's analysis of the density", "program": "our DFT code", "known_error": "In our tests on over 100 crystals, our DFT code's and VASP's mean charges of an element differed by 0.01 e in the median, and by about 0.3 e at most, in perchlorates, where our DFT code's match a calculation with all the electrons."}, "notes": ["Sites are numbered by element in the order of the structure's list, and are given only where an element's atoms differ by 0.05 e or more.", "A Bader charge is not an oxidation state: in a salt it's usually smaller, and in an alloy it also counts how the atoms share the space.", "Our own script averages the atoms' charges, and gives any maximum of the density on a bond between two like atoms of a non-metal or metalloid to those atoms.", "Electrons between the atoms, as in an electride, count as an atom's unless the density has a maximum there.", "The values leave out spin–orbit coupling."], "structure": {"cell": {"a": 8.241}, "sites": [["Ag", "4a", 0, 0, 0], ["Au", "4b", 0.5, 0.5, 0.5], ["Au", "24d", 0, 0.25, 0.25]], "relaxed_in": "r²SCAN", "starting_structure": "a calculated one from the Open Quantum Materials Database"}, "values": {"mean_charges_e": {"Ag": 0.3, "Au": -0.04}, "charges_of_unlike_sites_e": {"Au1": 0.0, "Au2": -0.05}, "mean_basin_volumes_Å3": {"Ag": 15.2, "Au": 17.8}}, "ground_state": {"method": "r²SCAN", "program": "our DFT code", "energy_above_hull_meV_per_atom": 1, "magnetic_order": "none"}, "run_times": {"this_property": ["Our DFT code, r²SCAN single point with Bader charges (8 atoms, 9×9×9 k-mesh): 8 s on 4 vCPUs (AMD EPYC)."]}}